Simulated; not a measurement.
{"formula": "CoPd3Cu2", "space_group": "P4/mmm", "property": "surface energy and work function", "of": {"face": "(1 0 0)", "termination": "half a plane of Pd, with CoCu2 at 1.37 Å beneath it as cut"}, "method": {"name": "r²SCAN on a slab", "program": "dft", "known_error": "In our r²SCAN tests on four faces of Fe and Ni, work functions were 0.25 to 1.0 eV too low, and Fe's mean surface energy matched measurement; other magnets' are untested."}, "notes": ["The slab was started in the crystal's magnetic order, and no other was tried at the face.", "The surface stress is rough: in our test on one face of a metal, it went from 0.8 to 1.9 N/m with the mesh and the thickness.", "The moments are sizes, for each element's outermost atoms, however deep those lie. Each is within a sphere whose radius is about 0.4 of its atom's shortest bond, so a change in that bond at the face changes the value by that alone.", "The cut leaves half of one plane on each side, and a face that ends in a whole plane can have very different values.", "The slab is bare and stoichiometric. A learned potential (PET-OMat) chose its cut and starting positions, from which r²SCAN relaxed it, with its middle held. A reconstruction may have been missed, and no other thickness was tried.", "The remaining notes are on the crystal's structure and ground state.", "r²SCAN puts the magnetic metals Cr, Fe and Co too low in energy beside many of their compounds, so one that has been made can seem unstable, most of all where that element is among its competing phases.", "r²SCAN can give a metal moments that are too large, or that the real one lacks, and can choose the wrong order."], "caution": "Some of these results are doubtful; see the notes after them.", "values": {"surface_energy_J_per_m2": 1.8, "work_function_eV": 4.51, "tensile_surface_stress_averaged_over_directions_N_per_m": 1.5, "outer_atoms_move_out_from_slab_middle_A": {"Pd": -0.04}, "moment_within_spheres_of_topmost_atoms_μB": {"Co": 2.26}, "their_moment_within_spheres_in_the_crystal_μB": {"Co": 2.26}}, "structure": {"cell": {"a": 2.745, "c": 10.565}, "sites": [["Co", "1a", 0, 0, 0], ["Pd", "1d", 0.5, 0.5, 0.5], ["Pd", "2h", 0.5, 0.5, 0.1665], ["Cu", "2g", 0, 0, 0.3351]], "relaxed_in": "r²SCAN", "starting_structure": "a calculated one from the Alexandria database", "slab": {"atoms": 48, "thickness_A": 11.0, "surface_cell": {"a": 2.74, "b": 21.13, "gamma": 90.0}}}, "ground_state": {"method": "r²SCAN", "program": "dft", "energy_above_hull_meV_per_atom": 34, "magnetic_order": "antiferromagnetic", "kind_of_order_is_decided_in_this_method": false}, "notes_on_the_results": {"notes": ["Those differ slightly, which adds to the error of any difference between the runs, and can by itself fail a check.", "The cut breaks 27.6 Pd–Cu (2.61 to 2.63 Å), 13.8 Co–Pd (2.62 Å), 10.3 Pd–Pd (2.74 Å), 6.9 Cu–Cu (2.74 Å) and 3.4 Co–Co (2.74 Å) bonds per nm², for the two new faces together.", "Another cut of this face gives 1.81 J/m², as the mean of its two sides.", "Another cut of this face gives 1.82 J/m².", "The remaining notes are on the crystal's structure and ground state.", "The magnetic order is undecided, since the lowest states are too close to rank with confidence."]}, "run_times": {"this_property": ["The learned potential PET-OMat, first guess at the structure, which DFT may not use (12 atoms): 8 s on 4 vCPUs (Intel Xeon).", "The learned potential PET-OMat, screening and relaxations of candidate slabs, 3 runs (at most 96 atoms): from 30 s (1 face) to 2.9 min (12 faces) on 16 vCPUs, summing to 4.3 min.", "r²SCAN relaxation in a fixed cell, 5 runs (spin-polarised, cell with vacuum): from 23 s (12 atoms, 196 k-points, 4 steps) to 14 min (48 atoms, 28 k-points, 5 steps) on 16 vCPUs, summing to 29 min.", "r²SCAN single point, 8 runs (spin-polarised): from 28 s (12 atoms, 400 k-points, cell with vacuum) to 16 min (48 atoms, 60 k-points, cell with vacuum) on 16 vCPUs, summing to 42 min.", "r²SCAN relaxation in a fixed cell (48 atoms, 28 k-points, spin-polarised, cell with vacuum, 4 steps): 43 min on 16 vCPUs (AMD EPYC).", "r²SCAN single point (48 atoms, 60 k-points, spin-polarised, cell with vacuum): 46 min on 16 vCPUs (AMD EPYC).", "Together these used 44 vCPU-hours.", "These runs were for 6 cuts of its faces together."]}}